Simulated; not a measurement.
{"formula": "WN2", "space_group": "Fd-3m", "property": "Pockels effect", "method": {"name": "the symmetry of the structure as r²SCAN relaxed it, within 0.03 Å", "program": "dft", "known_error": "It is exact for that structure, but the relaxation can lose a weak distortion, and can't find one that the starting structure's symmetry forbids."}, "notes": ["The values leave out spin–orbit coupling."], "caution": "The crystal's structure or ground state is in some doubt; see the notes after the results.", "values": {"largest_r_pm_per_V": 0.0, "largest_n3r_pm_per_V": 0.0, "largest_n3r_over_the_permittivity_along_the_field_pm_per_V": 0.0}, "structure": {"origin_choice": 2, "cell": {"a": 8.504}, "sites": [["W", "8a", 0.125, 0.125, 0.125], ["N", "16c", 0, 0, 0]], "relaxed_in": "r²SCAN", "starting_structure": "a calculated one from the Materials Project"}, "ground_state": {"method": "r²SCAN", "program": "dft", "energy_above_hull_meV_per_atom": 166, "magnetic_order": "none"}, "notes_on_the_results": {"notes": ["It is zero, since the crystal has an inversion centre.", "The remaining notes are on the crystal's structure and ground state.", "The crystal's relaxation moved far from the starting structure.", "The crystal's relaxation began in space group I-42d with 6 atoms in the primitive cell, and ended within 0.03 Å of the higher symmetry of space group Fd-3m.", "Another structure of this formula, one from the Materials Project in space group P6_3/mmc, lies 59 meV per atom below the crystal.", "At its size, the gap in r²SCAN is typically 20 to 40% too narrow, by our tests, and can be under half the real one."]}}